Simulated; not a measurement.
{"formula": "ZnSb", "space_group": "Pbca", "property": "Mössbauer parameters", "of": {"nucleus": "121Sb"}, "method": {"name": "r²SCAN", "program": "dft", "known_error": "In our tests its isomer shifts missed 16 measured ones by 0.5 mm/s on average, and its quadrupole couplings missed 83 measured ones of various elements, three of them Sb's, by 10% in the median."}, "notes": ["The parameters are for atoms at rest. Velocities are for the γ ray of 37.13 keV. The coupling is eQVzz, for the ground level's tabulated quadrupole moment Q of −543 mb (Stone, IAEA, INDC(NDS)-0833, 2021).", "The isomer shift is against InSb, from the density at the nucleus by a straight line that is fitted to the measured shifts of 16 sites. In our tests that line put InSb itself at +0.47 mm/s, and not at zero. How well it ranks similar crystals hasn't been tested.", "Spin–orbit coupling is left out, which can move the gradients at and beside Sb. In our tests it moved some heavy elements' by next to nothing, and Bi's in Bi₂Se₃ by over half."], "caution": "The crystal's structure or ground state is in some doubt; see the notes after the results.", "structure": {"cell": {"a": 6.218, "b": 7.732, "c": 8.136}, "sites": [["Zn", "8c", 0.0366, 0.1041, 0.1267], ["Sb", "8c", 0.1416, 0.5832, 0.8913]], "relaxed_in": "r²SCAN", "starting_structure": "a measured one from the Crystallography Open Database"}, "values": {"sites": {"Sb": {"isomer_shift_mm_per_s": 0.0, "quadrupole_coupling_mm_per_s": -8.86, "Vzz_1e21_V_per_m2": 20.2, "asymmetry": 0.56, "Vzz_axis": "towards a neighbouring Sb"}}}, "ground_state": {"method": "r²SCAN", "program": "dft", "energy_above_hull_meV_per_atom": 1, "magnetic_order": "none"}, "notes_on_the_results": {"notes": ["By Löwdin's projections, Sb's valence shell holds 1.79 s and 4.02 p electrons, of which the p orbital along the axis of Vzz holds 1.07 electrons, and the two across it 1.48 each on average. These counts move charge from anions to cations, so they compare only between sites with like neighbours, and to about 0.03 electron. In our tests such counts followed large changes of a gradient, but not always those of about 10%. In a few test crystals an s electron was worth about −19 mm/s of shift, and a p electron +1.", "The remaining notes are on the crystal's structure and ground state.", "In r²SCAN, a gap as narrow as this crystal's is often half the real one, or less."]}, "run_times": {"this_property": ["r²SCAN single point with electric field gradients (16 atoms, 96 k-points): 24 s on 4 vCPUs (AMD EPYC).", "r²SCAN single point (16 atoms, 96 k-points): 64 s on 4 vCPUs (Intel Xeon).", "Together these used 5.9 vCPU-minutes."]}}